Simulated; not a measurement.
{"formula": "ZnGa4As4S", "space_group": "R3m", "property": "point defect", "of": {"defect": "C on As's site", "site": ["As", "3a", 0, 0, 0.7477]}, "method": {"name": "r²SCAN supercell at one k-point, searched from several starting structures in PBEsol, corrected for its size, and set against HSE06's band edges", "program": "VASP 6.6.1, with our DFT code for the band edges and the permittivity, and pydefect 0.10.1 for the correction", "known_error": "Twenty-four acceptors' levels were 0.26 eV from measured ones on average, and mostly too deep; formation energies were 0.5 eV off for Schottky and Frenkel pairs, nearly all in halides, and a like calculation of neutral oxygen vacancies was 0.8 eV off."}, "notes": ["Only the nearest neighbours are listed, so longer bonds may be left out."], "structure": {"cell": {"a": 3.977, "c": 48.6}, "sites": [["Zn", "3a", 0, 0, 0], ["Ga", "3a", 0, 0, 0.1994], ["Ga", "3a", 0, 0, 0.3978], ["Ga", "3a", 0, 0, 0.6003], ["Ga", "3a", 0, 0, 0.7985], ["As", "3a", 0, 0, 0.1486], ["As", "3a", 0, 0, 0.5496], ["As", "3a", 0, 0, 0.7477], ["As", "3a", 0, 0, 0.9505], ["S", "3a", 0, 0, 0.3501]], "relaxed_in": "r²SCAN", "starting_structure": "a calculated one, made by putting other elements into a structure from the Materials Project or the Crystallography Open Database and relaxing it with the learned potential PET-OMat"}, "values": {"host_band_gap_eV": 1.42, "stable_charges": [0, -1], "transition_levels": [{"charges": "0/-1", "above_valence_band_eV": 0.04, "below_conduction_band_eV": 1.39, "kind": "shallow acceptor"}], "formation_energy_with_fermi_level_at_valence_band_top_eV": {"0": 1.66, "-1": 1.7}, "formation_energy_with_fermi_level_in_mid_gap_eV": 0.98, "growth_for_these_energies": {"favours_the_defect": "most", "chemical_potentials_from_elements_at_0_K_eV": {"C": 0.0, "As": -0.91}, "in_equilibrium_with": ["the phases into which the crystal would decompose, in its place", "elemental C", "elemental Ga", "solid GaAs from the Materials Project"]}}, "ground_state": {"method": "r²SCAN", "program": "our DFT code", "energy_above_hull_meV_per_atom": 22, "magnetic_order": "none"}, "notes_on_the_results": {"notes": ["Charges from +1 to −1 were calculated, in a supercell of 70 atoms whose images lie 10.5 Å apart. There, at one mean-value k-point, away from Γ, VASP relaxed ten defect structures with PBEsol, and then, with r²SCAN, the best at each charge that the defect held. A relaxation stops, often at its first step in the second functional, once it is predicted to gain under 4 meV more in the first or 8 meV in the second, and that gain is counted. One that runs out of steps may have up to 50 meV left. The size correction (after Kumagai and Oba) uses a static permittivity of 12.3 to 12.8 by axis. Of three sites it is on the one that is lowest at a charge of −1, by 0.22 and 0.65 eV in PBEsol. Its other charges were started only there, and on another site its levels may differ. Of the four sites that As has, only three were calculated.", "Aligned by the mean electrostatic potential, HSE06's valence-band top lies 0.16 eV below r²SCAN's, and its conduction-band bottom 0.24 eV above r²SCAN's, whose gap is 1.02 eV with the supercell's settings. Unless it is said below, a deep level stays put while those edges move, so its depth changes by that edge's shift.", "The level (0/−1) is shallow: no deeper state of its hole was found by a search that began in PBEsol, and a hydrogen-like model with a calculated band mass of 0.43 free-electron masses binds it by roughly 0.037 eV.", "At a charge of −1, it has 4 Ga at 2.02 to 2.06 Å, where As had 4 Ga at 2.43 to 2.47 Å.", "These energies put the crystal 22 meV per atom above its competing phases of other formulas, which is within the functional's error, so it is taken as level with them, which narrows the chemical potentials' range or fixes them.", "The remaining notes are on the crystal's structure and ground state.", "At its size, the gap in r²SCAN is typically 20 to 40% too narrow, by our tests, and can be under half the real one."]}, "run_times": {"this_property": ["Our DFT code, r²SCAN single point (10 atoms, 49 k-points): 7 s on 4 vCPUs (Intel Xeon 6975P-C).", "Our DFT code, HSE06 single point with band energies (10 atoms, 100 k-points, bands at 2 k-points): 1.9 min on 16 vCPUs (AMD EPYC).", "Our DFT code, r²SCAN single point with band energies (10 atoms, 100 k-points, bands at 4 k-points): 11 s on 4 vCPUs (AMD EPYC).", "Our DFT code, r²SCAN DFPT Γ-point phonons, permittivity and Born charges with their ground state (10 atoms, 121 k-points, 484-point k-mesh for the density and further k-points of its own for the field's response): 3.0 min on 16 vCPUs (AMD EPYC).", "pydefect, finite-size charge corrections, 9 runs: 2 s each on 4 vCPUs (Intel Xeon), summing to 18 s.", "Its runs, timed or not, include those on the perfect crystal, and any on an element, but not those behind its hull of competing phases."]}}